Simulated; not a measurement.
{"formula": "PdCu4Zn", "space_group": "C2/m", "property": "electric field gradients and quadrupole couplings", "method": {"name": "r²SCAN", "program": "our DFT code", "known_error": "In our tests on 74 crystals, 83 quadrupole couplings of various elements lay typically 10% from the measured ones, and within 25% four times in five, though small ones can be far off."}, "notes": ["The gradients are for atoms at rest. Vzz is the tensor's principal value of largest size. A coupling is the size of eQVzz/h, for the isotope's tabulated quadrupole moment Q (Stone, IAEA, INDC(NDS)-0833, 2021). A site's number counts its element's sites in the structure's order.", "The gradient at Pd is what is left of large parts that cancel. In our repeats of gradients over 0.3 × 10²¹ V/m² that passed our other checks, our DFT code's and VASP's sizes differed by over a quarter at 3 of 36 sites of Pd and 12 of 55 of Pt."], "caution": "Some of these results are doubtful; see the notes after them.", "structure": {"cell": {"a": 8.203, "b": 3.704, "c": 5.155, "beta": 108.72}, "sites": [["Pd", "2a", 0, 0, 0], ["Cu", "4i", 0.3278, 0, 0.6617], ["Cu", "4i", 0.3333, 0, 0.1703], ["Zn", "2c", 0, 0, 0.5]], "relaxed_in": "r²SCAN", "starting_structure": "a calculated one from the Alexandria database"}, "values": {"sites": {"Pd": {"Vzz_1e21_V_per_m2": 1.86, "asymmetry": 0.23, "isotope": "105Pd", "quadrupole_coupling_size_MHz": 29.7, "highest_NQR_line_MHz": 8.82}, "Cu1": {"Vzz_1e21_V_per_m2": 2.32, "asymmetry": 0.02, "Vzz_axis": "at 34° to its shortest bond (to Zn)", "isotope": "63Cu", "quadrupole_coupling_size_MHz": 12.3, "highest_NQR_line_MHz": 6.16}, "Cu2": {"Vzz_1e21_V_per_m2": -1.85, "asymmetry": 0.69, "Vzz_axis": "at 53° to its shortest bond (to Cu)", "isotope": "63Cu", "quadrupole_coupling_size_MHz": 9.83, "highest_NQR_line_MHz": 5.29}, "Zn": {"Vzz_1e21_V_per_m2": -2.36, "asymmetry": 0.43, "isotope": "67Zn", "quadrupole_coupling_size_MHz": 6.96, "highest_NQR_line_MHz": 2.02}}}, "ground_state": {"method": "r²SCAN", "program": "our DFT code", "energy_above_hull_meV_per_atom": 58, "magnetic_order": "none"}, "notes_on_the_results": {"notes": ["By Löwdin's projections, Cu1's d orbitals hold 9.80 electrons, and dxy + dx²−y² − (dxz + dyz)/2 − dz² is 0.00, with z along the axis of Vzz; Cu2's d orbitals hold 9.81 electrons, and dxy + dx²−y² − (dxz + dyz)/2 − dz² is 0.00, with z along the axis of Vzz. These counts move charge from anions to cations, so they compare only between sites with like neighbours, and to about 0.03 electron. A positive imbalance makes Vzz more positive, but uneven p orbitals, which aren't counted, often outweigh it.", "At Pd and Zn, a coarser mesh of k-points may change the gradient by up to a quarter, or by 0.04 × 10²¹ V/m² where it is small."]}, "run_times": {"this_property": ["Our DFT code, r²SCAN single point with electric field gradients, 2 runs (6 atoms): 24 s (2,496 k-points) and 36 s (5,808 k-points) on 16 vCPUs (AMD EPYC).", "Our DFT code, r²SCAN single point (6 atoms, 1,200 k-points): 58 s on 4 vCPUs (AMD EPYC).", "Together these used 20 vCPU-minutes."]}}